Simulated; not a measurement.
{"formula": "InGa3P4", "space_group": "P-43m", "property": "barrier to an ion's migration", "of": {"ion": "In", "charge": 3, "mechanism": "vacancy", "path": "the easiest"}, "method": {"name": "HSE06 in a supercell, on paths from nudged elastic bands in the learned potential PET-MAD", "program": "The DFT code, with UPET 0.3.1 and ASE 3.30 for the paths", "known_error": "In our tests on 21 barriers of charged defects in insulators, nearly all of them vacancies, HSE06 missed the measured one by 0.16 eV on average and was too low in 17, where r²SCAN missed by 0.13 eV; none of those had a charge of over 2, for which supercells err more; the highest of those barriers is about 2.7 eV."}, "notes": ["The barrier is the least energy, above the lowest form of one isolated vacancy, at which the hops that were found join into an endless path. The energy to make the vacancy, its binding to other defects, and zero-point motion are left out.", "The potential's own values and the size corrections come from structures that the learned potential PET-MAD relaxed and DFT didn't. The potential was trained on r²SCAN, and has no notion of charge.", "Each energy has its own size correction, for the strain between the defect and its periodic copies, which the potential finds in a cell of 256 atoms. By a sum over point charges, the charge's interaction with its copies makes the barrier too high by about 5.3 eV divided by the static permittivity, which wasn't calculated.", "HSE06 samples the supercell's whole zone with one special k-point.", "The search follows a limited number of forms and hops, and can miss a lower path.", "Fixed settings of the search for hops, unless a run says otherwise: BFGS relaxes the defect's forms to 0.015 eV/Å or for 150 steps, whichever comes first. A band starts with 5 to 9 images between its ends, and has springs of 1 eV/Å² and the improved tangent. FIRE moves it to 0.3 eV/Å or for 25 steps, and then, with its top image climbing and looser limits for the others, to 0.04 eV/Å or for 80 steps. A band that passes a resting place is split there. A top image that hasn't settled is then moved on its own, by BFGS. A hop is given up if its ends relax to other places, if over 0.12 eV/Å is left on its top image, or if an atom jumps over 2.2 Å between images. In a larger cell BFGS relaxes each form and saddle to 0.01 eV/Å or for 110 steps, with a saddle kept from moving along its band. Any band still running 120 minutes into the search is stopped, and so is any relaxation at 180 minutes.", "Fixed settings of DFT's correction of a hop: it takes up to 10 quasi-Newton steps, which start from the potential's force constants and move no atom over 0.2 Å. They end once the next is predicted to change the energy by under 0.02 eV, or 0.06 after the last that is allowed, and that change is added. A saddle whose first forces reach 0.15 eV/Å (rms) is also tested by a step off it, if any step is left. HSE06 takes its own such steps after the semilocal functional's, from that one's geometry and force constants wherever it has settled the cell.", "The remaining notes are on the crystal's structure and ground state.", "The gap in r²SCAN is typically 20 to 30% too narrow, by our tests."], "caution": "Some of these results are doubtful; see the notes after them.", "structure": {"cell": {"a": 5.566}, "sites": [["In", "1a", 0, 0, 0], ["Ga", "3c", 0, 0.5, 0.5], ["P", "4e", 0.2602, 0.2602, 0.2602]], "relaxed_in": "r²SCAN", "starting_structure": "an ordered model of a disordered alloy, made by putting other elements into a structure from the Materials Project or the Crystallography Open Database and relaxing it with the learned potential PET-OMat"}, "values": {"barrier_by_its_own_sites_alone_eV": 4.08, "path_crosses_the_crystal": "in all three directions", "hops_calculated_in_DFT": [{"between": "two In sites", "length_Å": 5.57, "direction": "along ⟨100⟩", "saddle_above_the_lowest_form_eV": 4.08}, {"between": "two In sites", "length_Å": 7.87, "direction": "along ⟨110⟩", "saddle_above_the_lowest_form_eV": 4.34}], "neighbours_of_the_moving_ion": {"at_the_limiting_saddle": "4 P at 2.50 Å and 4 Ga at 2.98 Å", "nearest_other_atom_there": "P at 4.38 Å", "nearest_P_there_had_they_not_moved": "2.45 Å", "nearest_P_when_it_is_on_its_lattice_site": "4 at 2.51 Å"}, "size_correction_in_the_barrier_eV": -0.23, "by_the_learned_potential_alone": {"barrier_by_its_own_sites_alone_eV": 4.09, "energies_along_the_limiting_hop_without_size_correction_eV": [0.0, 0.41, 1.54, 3.16, 4.08, 4.32, 4.03, 3.1, 1.47, 0.37, 0.0], "limiting_hop_bows_by_Å": 0.0}}, "ground_state": {"method": "r²SCAN", "program": "dft", "energy_above_hull_meV_per_atom": 25, "magnetic_order": "none"}, "notes_on_the_results": {"notes": ["Only hops between In's own sites were tried, and the limiting one is 5.57 Å long, while Ga has like sites 3.94 Å from them. A path by way of those is probably lower, so this needn't be In's real barrier. In three zinc-blende alloys, an ion's barrier by such long hops was 1.7 to 2.3 times that by short ones, at a composition where it had most of the sites.", "The supercell has 64 atoms and repeats every 11.1 Å, with the crystal's lattice held. The vacancy is made by removing In³⁺, against a uniform background charge, so no polaron goes with it. A real vacancy may take a lower charge than that. The lattice is r²SCAN's, and HSE06's own could give another barrier. The potential has no notion of charge, so its own energies may be those of another charge.", "For comparison, r²SCAN by the DFT code puts the limiting saddle 4.00 eV above the same form of the vacancy, with the same correction for the cell's size, where HSE06 has 4.08.", "On the vacancy and the saddle as r²SCAN had relaxed them, HSE06 found forces of 0.06 and 0.07 eV/Å (rms), so small that the gain from relaxing was only estimated.", "The potential's own barrier is rough, as any over 3 eV is, since a potential learns few cells that are so squeezed.", "In the supercell the potential has 4.32 eV for the saddle that limits its own easiest path, and on the same structures, with no atom moved, a second potential, PET-OMat, has 3.96 eV."]}, "run_times": {"this_property": ["HSE06 single point, 4 runs: from 9 s (8 atoms, 32 k-points) to 63 s (63 atoms, 1 k-point, charged cell) on 16 vCPUs (AMD EPYC), summing to 2.9 min.", "r²SCAN single point, 8 runs: from 6 s (8 atoms, 32 k-points) to 23 s (63 atoms, 1 k-point, charged cell) on 4 vCPUs (AMD EPYC), summing to 2.5 min.", "The learned potential PET-MAD, relaxations and nudged elastic bands for a vacancy's hops (63 atoms, at least 2 paths, minima and saddles relaxed again with 255 atoms): 5.6 min on 16 vCPUs (AMD EPYC).", "The learned potential PET-MAD, finite-difference Hessian to precondition DFT's steps, 3 runs (63 atoms): 39 to 46 s each on 4 vCPUs (Intel Xeon), summing to 2.1 min.", "Together these used 2.6 vCPU-hours."]}}